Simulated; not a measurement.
{"formula": "NaFe(SeO4)2", "space_group": "C2/m", "property": "refractive index and optical absorption", "method": {"name": "r²SCAN+U by independent particles, moved to HSE06's gap, without excitons, local fields, phonons or spin–orbit coupling", "program": "dft", "known_error": "We have no test on magnets, and in our tests on 54 other crystals with direct gaps over 1.2 eV, it missed the refractive index measured below the gap by 3% on average."}, "notes": ["In a magnet one shift for all transitions is crude, and those within an ion's own shell, which colour many such crystals, are missing.", "The onsets share the error of HSE06's gap. In our tests on 44 magnetic insulators of 3d metals, HSE06 missed the measured gap, mostly an edge of absorption, by 0.7 eV on average, and was usually too wide.", "The remaining notes are on the crystal's structure and ground state.", "In our tests on oxides, the gap in r²SCAN with a U missed measured ones by 0.5 eV on average, and was about as often too wide as too narrow.", "r²SCAN+U can choose the wrong magnetic order, or give one to a crystal that really has none."], "values": {"refractive_index_at_long_wavelengths": 1.8, "electronic_permittivity": 3.25, "refractive_index_at_589_nm": 1.85, "birefringence_at_long_wavelengths": 0.015, "birefringence_at_589_nm": 0.009, "abbe_number": 24, "onset_of_direct_absorption_at_1_per_μm_eV": 3.89, "onset_above_band_gap_eV": 0.26, "onset_of_direct_absorption_at_10_per_μm_eV": 4.22, "direct_absorption_at_589_nm_per_μm": 0, "efficiency_of_an_ideal_solar_cell_0.5_μm_thick_by_direct_absorption_percent": 0.2}, "structure": {"cell": {"a": 8.241, "b": 5.465, "c": 7.124, "beta": 91.63}, "sites": [["Na", "2a", 0, 0, 0], ["Fe", "2c", 0, 0, 0.5], ["Se", "4i", 0.3626, 0, 0.7251], ["O", "4i", 0.2374, 0, 0.54], ["O", "4i", 0.2804, 0, 0.9266], ["O", "8j", 0.0194, 0.2538, 0.2925]], "relaxed_in": "r²SCAN+U (U = 2.5 eV on Fe)", "starting_structure": "a measured one from the Crystallography Open Database"}, "ground_state": {"method": "r²SCAN+U", "program": "dft", "energy_above_hull_meV_per_atom": 0, "magnetic_order": "antiferromagnetic"}, "notes_on_the_results": {"notes": ["Every transition is moved up by 1.10 eV, which makes the least direct gap 3.63 eV, as in HSE06. That is also its band gap, to within 0.02 eV.", "The transition across r²SCAN+U's least direct gap is forbidden or nearly so: its Kane energy 2|p|²/m is under 0.01 eV. No transition at that point up to 3.0 eV higher has a mean Kane energy of 1 eV.", "Some polarisation reaches 1 per μm at 3.81 eV, and at 3.93 eV all of them do, a spread of 0.12 eV. The first polarisation lies at 14° from b and the last at 21° from a, 88° apart.", "Up to 11 eV, the mean ε₂, smoothed, has 5 peaks, of which the lowest in energy and the most prominent are 1.8 at 4.6 eV, 1.8 at 6.2 eV, 2.3 at 7.7 eV and 3.9 at 10.1 eV."]}, "run_times": {"this_property": ["HSE06 single point with band energies (24 atoms, 30 k-points, bands at 7 k-points, spin-polarised): 2.6 min on 16 vCPUs (AMD EPYC).", "r²SCAN+U single point with independent-particle optics, 2 runs (24 atoms, 144 k-points, spin-polarised): 60 s (1 k-point for the optics, 48 empty bands) and 33 min (80 empty bands) on 16 vCPUs (AMD EPYC).", "Together these used 9.8 vCPU-hours."]}}